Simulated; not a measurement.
{"step": "CH3CC* → CH2CC* + H*", "face": "Al₃Sc(111)", "about": "Part of a network of reactions for the thermal atomic layer deposition of Al3Sc on itself. The slab was cut from the crystal at rev-vdW-DF2's lattice (a = 4.094 Å), and is 7.3 Å thick, with its lowest 50% of atoms held and Al and Sc outermost. In rev-vdW-DF2 it had the lowest surface energy of 9 endings of 5 low-index faces that aren't polar, each in its smallest cell, at chemical potentials midway between those of the film's equilibria with its two neighbouring solids. In rev-vdW-DF2's tests of this slab with Cl, CO and an adatom, a finer k-mesh than the energies' moved an energy of adsorption by up to 0.03 eV (2.3%), a wider cell (where the site was the same) by 0.04 eV (2.8%), and more held layers by 0.11 eV (7.6%), where the percentages are of those energies' mean size.", "method": "Plane-wave PAW DFT in our DFT code. rev-vdW-DF2 made the structures and vibrations, from starts that learned potentials proposed, and r²SCAN+rVV10, optB88-vdW and RPBE are single points on those structures. optB88-vdW is close kin to rev-vdW-DF2, so their agreement shows little, and RPBE has no dispersion, so it binds large fragments too weakly. A star marks what is adsorbed. Each fragment is alone in its cell on a clean face, where a film that grows is crowded and rough. Energies are electronic, with no zero-point energy unless they say so. The slab is Al48Sc16, with its lowest 32 atoms held, in a cell of 1.16 nm² by 25 Å, with a dipole correction. Its k-mesh is 2×2 shifted for structures and 3×3 shifted for energies, which are extrapolated from a Gaussian smearing of 0.2 eV. Each energy had a search for lower electronic states. rev-vdW-DF2's also tested for a magnet, and the other methods have spin only where it found one. Wavenumbers are with the slab held still, so by the reduced mass the stretch of a bond to one of its atoms is too low, by up to about half where that atom is much the lighter. Reactants and products are each at their lowest found, and apart, from runs that aren't among those timed here. Atoms count as bonded within 1.22 times the sum of their covalent radii plus 0.1 Å, and hollows of different stacking aren't told apart.", "search": "The learned potential PET-MAD began 18 scans and 40 guesses with the bonds half made, and refined the lowest, which it also tried at 24 other places. Another learned potential climbed from 32 copies of the lowest tops. DFT tried 3 of the lowest paths, and a lower one may exist. Moves between sites and conformers are taken to be faster than the step. One calculator jumped between all these structures, which is the likely cause of any warning on its trajectory's energy.", "known_errors": ["Against 15 barriers of small molecules on Ru, Rh, Ir and NiAl, derived from measurements (three are those of functionals that match molecular beams, one of them RPBE), the mean absolute error was 0.41 eV (46% of the mean size) in rev-vdW-DF2, 0.50 (55%) in r²SCAN+rVV10, 0.35 (39%) in optB88-vdW and 0.16 (18%) in RPBE. On average rev-vdW-DF2 put the 7 from the gas 0.56 eV (77%) too low, the 5 splittings on the surface 0.29 eV (31%) too low and the 3 recombinations 0.28 eV (22%) too high. In rev-vdW-DF2, 29 differences between them of over 0.2 eV (0.87 on average) were 58% off, and 86% had the right sign. So rev-vdW-DF2 missed our pass mark (0.2 eV and 25%, with differences under 50% off and 85% right in sign). RPBE met it. Trends between faces are barely tested. No measured case had a halogen, a precursor or a large ligand, or was on Mo or a silicide.", "A random 162 steps were searched again on PET-MAD alone, about three times as hard and from another seed. In rev-vdW-DF2 its top was over 0.1 eV lower (about 14% of a typical barrier) in 24, and that much higher in 11. Only 10 of the lower ones were converged saddles that lead to the products, and those were at most 0.5 eV lower.", "As a test of the program alone, VASP made r²SCAN+rVV10 single points on the same structures for 1099 steps of smaller fragments without spin. Its barriers differed from our DFT code's by a mean 0.004 eV (0.6% of their mean size), and by at most 0.03."], "outcome": "The top is a saddle that was converged on DFT's forces, with a negative curvature along its mode. DFT relaxations from its two sides gave the structures before and after it. Those could stop at 0.05 eV/Å, so either may be a shelf and no true minimum.", "top_above_the_reactants_eV": {"rev-vdW-DF2": 0.96, "r²SCAN+rVV10": 1.12, "optB88-vdW": 1.0, "RPBE": 0.9, "range": "0.22 eV, 22% of their mean size (0.16 eV without RPBE)"}, "reaction_energy_eV": {"rev-vdW-DF2": 0.31, "r²SCAN+rVV10": 0.35, "optB88-vdW": 0.33, "RPBE": 0.31, "range": "0.04 eV, 12% of their mean size (0.04 eV without RPBE)", "signs": "agree"}, "rates": {"about": "By transition-state theory, at kT/h over the highest in free energy of the top and the two sides, with no tunnelling, diffusion or count of equivalent paths. Where two fragments meet, a constant is per site, and is to be multiplied by both coverages. The adsorbate's atoms vibrate harmonically on a rigid slab, with imaginary modes and those under 50 cm⁻¹ raised to that, which understates the entropy of what is loosely bound.", "°C": [200, 300, 400], "forward": {"rev-vdW-DF2_zero_point_change_to_the_top_eV": -0.16, "rev-vdW-DF2_prefactor_over_the_top_at_300_°C_per_s": "1.4e+13", "log10_rate_constant_per_s": {"rev-vdW-DF2": [4.5, 6.1, 7.2], "r²SCAN+rVV10": [2.8, 4.7, 6.0], "optB88-vdW": [4.1, 5.8, 6.9], "RPBE": [5.2, 6.6, 7.7], "range": [2.4, 1.9, 1.7], "range_without_RPBE": [1.7, 1.4, 1.2]}}, "backward": {"rev-vdW-DF2_zero_point_change_to_the_top_eV": -0.02, "rev-vdW-DF2_prefactor_over_the_top_at_300_°C_per_s": "1.2e+13", "log10_rate_constant_per_s": {"rev-vdW-DF2": [6.2, 7.5, 8.3], "r²SCAN+rVV10": [5.0, 6.5, 7.5], "optB88-vdW": [6.0, 7.3, 8.2], "RPBE": [6.9, 8.0, 8.8], "range": [1.9, 1.5, 1.3], "range_without_RPBE": [1.2, 1.0, 0.8]}}}, "in_rev-vdW-DF2": {"apart": {"CH3CC*": "C to 3 Al and 1 Sc; C to 2 Al and 1 Sc", "CH2CC*": "C to 2 Al and 1 Sc; C to 1 Al and 1 Sc (×2)", "H*": "H to 2 Al and 1 Sc"}, "along_the_path": {"before": {"eV_against_the_top_on_the_structures_mesh": -0.75, "parting_C3–H6_Å": 1.1, "bonded": "C to 2 Al and 1 Sc; C to 1 Al and 1 Sc"}, "top": {"eV_against_the_top_on_the_structures_mesh": 0.0, "parting_C3–H6_Å": 1.56, "bonded": "C to 2 Al and 1 Sc; C to 1 Sc (×2); H to 1 Al and 1 Sc"}, "after": {"eV_against_the_top_on_the_structures_mesh": -0.55, "parting_C3–H6_Å": 2.95, "bonded": "C to 2 Al and 1 Sc; C to 1 Sc (×2); H to 2 Al and 1 Sc"}}, "at_the_top": {"bonds_to_the_slab_Å": {"C1–Al(s)": [2.01, 2.21], "C1–Sc(s)": [2.35], "C2–Sc(s)": [2.3], "C3–Sc(s)": [2.56], "H6–Al(s)": [1.95], "H6–Sc(s)": [1.99]}, "own_bonds_Å": {"C1–C2": 1.28, "C2–C3": 1.39, "C3–H4": 1.1, "C3–H5": 1.1}, "bader_charge_e": -1.8, "bader_charges_e": {"C1": -1.01, "C2": -0.43, "C3": -0.06, "H4": 0.07, "H5": 0.07, "H6": -0.44}, "work_function_eV": {"clean": 4.43, "with_it": 4.15}, "d_band_centre_of_the_bonded_atoms_when_clean_eV": 1.95, "largest_move_of_a_slab_atom_Å": 0.23, "wavenumbers_cm-1": "945i 84 170 227 299 317 359 411 536 813 985 1021 1070 1340 1380 1815 2971 3033", "structure_Å": "C1 0.00 0.00 1.34; C2 0.99 -0.24 2.10; C3 2.28 -0.57 2.51; H4 2.89 0.24 2.93; H5 2.40 -1.52 3.06; H6 3.26 -0.82 1.33; Sc(s) 1.76 -0.82 0.01; Al(s) -1.31 -0.82 0.04; Al(s) 0.20 1.74 -0.01; Al(s) 4.63 -0.86 -0.06"}}, "run_times": ["a search for a fragment's poses with the learned potential PET-MAD (70 atoms): 343 s on 16 vCPUs (AMD EPYC).", "a search for a step's saddles with the learned potential PET-MAD (70 atoms): 785 s on 16 vCPUs (AMD EPYC).", "rev-vdW-DF2 search for a saddle and its ends in our DFT code, with the learned potential PET-MAD choosing the steps (70 atoms): 528 s on 16 vCPUs (AMD EPYC).", "rev-vdW-DF2 relaxation of a slab in our DFT code (64 atoms): 17 s on 16 vCPUs (AMD EPYC).", "rev-vdW-DF2 single point on a slab in our DFT code, with a search for lower electronic states, 3 runs (64 to 70 atoms): 14 to 579 s each on 16 vCPUs (AMD EPYC, Intel Xeon).", "r²SCAN+rVV10 single point on a slab in our DFT code, with a search for lower electronic states, 2 runs (64 to 70 atoms): 59 to 215 s each on 16 vCPUs (AMD EPYC, Intel Xeon).", "optB88-vdW single point on a slab in our DFT code, with a search for lower electronic states, 2 runs (64 to 70 atoms): 23 to 30 s each on 16 vCPUs (AMD EPYC).", "RPBE single point on a slab in our DFT code, with a search for lower electronic states, 2 runs (64 to 70 atoms): 12 to 30 s each on 16 vCPUs (AMD EPYC, Intel Xeon).", "searches for saddles and their ends with a learned potential, and not DFT (70 atoms): 22 s on one shared H100.", "rev-vdW-DF2 force constants of an adsorbate by finite differences in our DFT code (70 atoms): 308 s on 16 vCPUs (AMD EPYC)."]}